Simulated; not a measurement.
{"fragment": "CH3CHCH2", "formula": "C3H6", "face": "CoSi(100)", "about": "Part of a network of reactions for the thermal atomic layer deposition of CoSi on itself. The slab was cut from the crystal at rev-vdW-DF2's lattice (a = 4.419 Å), and is 7.5 Å thick, with its lowest 50% of atoms held and Co and Si outermost. In rev-vdW-DF2 it had the lowest surface energy, by only 1 to 3%, of 29 endings of 6 low-index faces that aren't polar, each in its smallest cell, at chemical potentials midway between those of the film's equilibria with its two neighbouring solids. In rev-vdW-DF2's tests of this slab with Cl, CO and an adatom, a finer k-mesh than the energies' moved an energy of adsorption by up to 0.008 eV (0.5%), a wider cell (where the site was the same) by 0.005 eV (0.3%), and more held layers by 0.01 eV (0.7%), where the percentages are of those energies' mean size. The clean slab has no moment in rev-vdW-DF2, but r²SCAN+rVV10 has a magnetic state that is 20 meV an atom lower, which isn't used.", "method": "Plane-wave PAW DFT. rev-vdW-DF2 made the structures and vibrations, from starts that learned potentials proposed, and r²SCAN+rVV10, optB88-vdW and RPBE are single points on those structures. optB88-vdW is close kin to rev-vdW-DF2, so their agreement shows little, and RPBE has no dispersion, so it binds large fragments too weakly. A star marks what is adsorbed. Each fragment is alone in its cell on a clean face, where a film that grows is crowded and rough. Energies are electronic, with no zero-point energy unless they say so. The slab is Co48Si48, with its lowest 48 atoms held, in a cell of 1.17 nm² by 25 Å, with a dipole correction. Its k-mesh is 2×2 shifted for structures and 3×3 for energies, which are extrapolated from a Gaussian smearing of 0.2 eV. Each energy had a search for lower electronic states. rev-vdW-DF2's also tested for a magnet, and the other methods have spin only where it found one. Free molecules and solids were relaxed in rev-vdW-DF2 too, in cells and meshes of their own, and each method has one cutoff for them and the slab. Atoms count as bonded within 1.22 times the sum of their covalent radii plus 0.1 Å, and hollows of different stacking aren't told apart. Wavenumbers are with the slab held still, so by the reduced mass the stretch of a bond to one of its atoms is too low, by up to about half where that atom is much the lighter.", "search": "The learned potential PET-MAD relaxed 112 starts, which were made by docking it at random sites. It then tried 64 changes to the lowest. Another learned potential relaxed 144 more starts. DFT relaxed 5 of the proposed structures.", "known_errors": ["Against 9 binding energies of H, O and small molecules on Ru, Rh and Ir, derived from measurements, the mean absolute error was 0.33 eV (29% of the mean size) in rev-vdW-DF2, 0.49 (43%) in r²SCAN+rVV10, 0.33 (29%) in optB88-vdW and 0.29 (25%) in RPBE. In rev-vdW-DF2, all of them were too strong. RPBE's error is mostly that of NH₃ and two alkanes, which it binds too weakly or not at all. In rev-vdW-DF2, 7 differences between them of over 0.2 eV (0.61 on average) were 25% off, and 100% had the right sign. So rev-vdW-DF2 missed our pass mark (0.2 eV and 25%, with differences under 50% off and 85% right in sign). Trends between faces are barely tested. No measured case had a halogen, a precursor or a large ligand, or was on Mo or a compound.", "A random 75 early fragments were searched again, about three times as hard and from another seed. In rev-vdW-DF2 that found a state over 0.1 eV lower (3% of a mean formation energy) in 6 of them, by at most 0.8 eV. The larger ones among them had had about 50 to 65 starts on PET-MAD, where later ones have 112."], "adsorption_energy_eV": {"reaction": "CH3CHCH2(g) → CH3CHCH2*", "rev-vdW-DF2": -1.32, "r²SCAN+rVV10": -1.47, "optB88-vdW": -1.29, "RPBE": -0.49, "range": "0.98 eV, 86% of their mean size (0.18 eV without RPBE)", "signs": "agree"}, "formation_energy_eV": {"reaction": "3 CH4(g) → CH3CHCH2* + 3 H2(g)", "rev-vdW-DF2": 1.51, "r²SCAN+rVV10": 1.7, "optB88-vdW": 1.51, "RPBE": 2.55, "range": "1.04 eV, 57% of their mean size (0.19 eV without RPBE)", "signs": "agree"}, "desorption": {"about": "Whole, by detailed balance with an ideal gas, assuming that every collision sticks with no barrier, on 15 sites a nm². It may react sooner. The adsorbate's atoms vibrate harmonically on a rigid slab, with imaginary modes and those under 50 cm⁻¹ raised to that, which understates the entropy of what is loosely bound.", "°C": [200, 300, 400], "rev-vdW-DF2_zero_point_change_on_adsorbing_eV": 0.05, "free_energy_of_adsorption_at_10_Pa_eV": {"rev-vdW-DF2": [-0.01, 0.25, 0.51], "r²SCAN+rVV10": [-0.16, 0.11, 0.36], "optB88-vdW": [0.02, 0.29, 0.55]}, "log10_rate_constant_per_s": {"rev-vdW-DF2": [4.0, 6.3, 7.8], "r²SCAN+rVV10": [2.4, 5.0, 6.7], "optB88-vdW": [4.4, 6.6, 8.1], "range": [2.0, 1.6, 1.4]}, "unbound_at_this_structure_or_too_weakly_bound_for_a_rate_in": ["RPBE"]}, "in_rev-vdW-DF2": {"bonded": "C to 1 Co (×2)", "bonds_to_the_slab_Å": {"C1–Co(s)": [2.1], "C4–Co(s)": [2.06]}, "own_bonds_Å": {"C1–H2": 1.1, "C1–H3": 1.09, "C1–C4": 1.43, "C4–H5": 1.1, "C4–C6": 1.51, "C6–H7": 1.1, "C6–H8": 1.1, "C6–H9": 1.1}, "bader_charge_e": -0.2, "bader_charges_e": {"C1": -0.21, "H2": 0.03, "H3": 0.04, "C4": -0.11, "H5": 0.01, "C6": 0.03, "H7": 0.01, "H8": 0.01, "H9": 0.0}, "work_function_eV": {"clean": 4.79, "with_it": 4.39}, "d_band_centre_of_the_bonded_atoms_when_clean_eV": -1.05, "largest_move_of_a_slab_atom_Å": 0.22, "wavenumbers_cm-1": "59 84 108 205 245 318 395 459 784 879 898 955 967 1024 1157 1194 1341 1356 1418 1427 1444 2912 2969 2980 2984 3002 3067", "poses_and_their_eV_above_it_on_the_structures_mesh": [["C to 1 Co (×2)", 0.0], ["C to 1 Co (×2)", 0.04], ["C to 1 Co (×2)", 0.05]], "structure_Å": "C1 0.00 0.00 2.03; H2 -0.50 -0.95 2.27; H3 1.05 0.05 2.34; C4 -0.76 1.20 2.13; H5 -1.83 1.06 2.37; C6 -0.16 2.45 2.71; H7 -0.68 3.36 2.36; H8 -0.23 2.43 3.81; H9 0.90 2.55 2.45; Co(s) -0.35 0.85 0.14"}, "run_times": ["a search for a fragment's poses with the learned potential PET-MAD (105 atoms): 737 s on 16 vCPUs (AMD EPYC).", "relaxations with a learned potential, and not DFT (105 atoms): 18 s on one shared H100.", "rev-vdW-DF2 relaxation of a slab, 6 runs (96 to 105 atoms): 26 to 286 s each on 16 vCPUs (AMD EPYC).", "rev-vdW-DF2 single point on a slab, with a search for lower electronic states, 3 runs (96 to 105 atoms): 18 to 715 s each on 16 vCPUs (AMD EPYC).", "r²SCAN+rVV10 single point on a slab, with a search for lower electronic states, 2 runs (96 to 105 atoms): 173 to 231 s each on 16 vCPUs (AMD EPYC).", "optB88-vdW single point on a slab, with a search for lower electronic states, 2 runs (96 to 105 atoms): 42 to 72 s each on 16 vCPUs (AMD EPYC).", "RPBE single point on a slab, with a search for lower electronic states, 2 runs (96 to 105 atoms): 36 to 72 s each on 16 vCPUs (AMD EPYC).", "rev-vdW-DF2 force constants of an adsorbate by finite differences in the DFT code, 2 runs (105 atoms): 565 to 690 s each on 16 vCPUs (AMD EPYC)."]}